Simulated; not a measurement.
{"formula": "C5H6OS2", "space_group": "Pna2_1", "property": "band gap", "method": {"name": "HSE06, without phonons or spin–orbit coupling, but for the values that name the coupling", "program": "dft", "known_error": ""}, "notes": ["HSE06's band edges were sought on its k-mesh, at points where the ground state's bands lie at or near their edges, and where its own levels pointed to a narrower gap. So a place that symmetry doesn't fix is usually taken from those bands, and is only rough.", "Coordinates of k are in the reciprocal axes of the conventional cell."], "structure": {"cell": {"a": 19.332, "b": 3.905, "c": 7.932}, "sites": [["C", "4a", 0.0336, 0.2113, 0], ["C", "4a", 0.064, 0.3633, 0.1605], ["C", "4a", 0.0782, 0.2609, 0.8581], ["C", "4a", 0.1376, 0.4337, 0.8966], ["C", "4a", 0.1715, 0.4365, 0.5617], ["H", "4a", 0.0305, 0.5688, 0.2055], ["H", "4a", 0.0658, 0.1622, 0.7341], ["H", "4a", 0.0677, 0.1727, 0.261], ["H", "4a", 0.1218, 0.5601, 0.5383], ["H", "4a", 0.1667, 0.1591, 0.5522], ["H", "4a", 0.2101, 0.5281, 0.4718], ["O", "4a", 0.0237, 0.9291, 0.5002], ["S", "4a", 0.1475, 0.5413, 0.1088], ["S", "4a", 0.2037, 0.5585, 0.7662]], "relaxed_in": "r²SCAN+rVV10", "starting_structure": "a measured one from the Crystallography Open Database"}, "values": {"band_gap_eV": 3.97, "gap_type": "indirect", "valence_top_at": "near k = (0, 0.3, 0)", "conduction_bottom_at": "Γ", "least_direct_gap_eV": 4.03, "least_direct_gap_at": "near k = (0, 0.24, 0)", "band_gap_with_spin_orbit_eV": 3.97}, "ground_state": {"method": "r²SCAN+rVV10", "program": "dft", "energy_above_hull_meV_per_atom": 172, "band_gap_eV": 3.21, "magnetic_order": "none"}, "notes_on_the_results": {"notes": ["Spin–orbit coupling doesn't change the gap in r²SCAN on this structure, and so is taken not to change HSE06's.", "The remaining notes are on the crystal's structure and ground state.", "Its volume ends 6% smaller than in the measured structure from which it began. The calculation leaves out thermal and zero-point expansion.", "Another structure of this formula, in space group P2_1/c, made of separate C₅H₆OS₂ molecules whose atoms are bonded differently, lies 23 meV per atom below the crystal."]}, "run_times": {"this_property": ["HSE06 single point with band energies (56 atoms, 15 k-points, bands at 9 k-points): 1.7 min on 16 vCPUs (Intel Xeon).", "r²SCAN single point (56 atoms, 16 k-points): 26 s on 4 vCPUs (Intel Xeon).", "r²SCAN single point (56 atoms, 64 k-points): 24 s on 16 vCPUs (Intel Xeon).", "r²SCAN single point with band energies, 2 runs (56 atoms, 16 k-points): 17 s (bands at 20 k-points) and 27 s (bands at 46 k-points) on 16 vCPUs (Intel Xeon).", "r²SCAN+SOC single point with band energies (56 atoms, 16 k-points, with a search for the band edges over many further k-points): 2.4 min on 16 vCPUs (Intel Xeon).", "Together these used 85 vCPU-minutes.", "Of these, the runs added for a study of the band edges with spin–orbit coupling (methods run: r²SCAN, r²SCAN+SOC) used 58 vCPU-minutes.", "A calculation may also rest on runs that weren't added for it."]}}